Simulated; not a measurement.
{"formula": "Zr5Rh6Zn", "space_group": "Immm", "property": "relaxed structure and formation energy", "method": {"name": "r²SCAN", "program": "dft", "known_error": "On alloys and other crystals with few anions or none in our tests, it missed measured formation enthalpies by 0.05 eV per atom and volumes by 1.5% on average. Its competing phases and elements may have used any of our builds. Put on one zero, their energies agreed within 0.13 meV per atom in nine of ten, but about one magnetic run in fifty ended in another state."}, "notes": ["DFT took every step of the relaxation. No distortion of lower symmetry was looked for, except any that an order of spins or orbitals brings, so the crystal may be unstable against one.", "The hull is built from a list of measured and predicted phases of these elements, in the same method. Most of those were relaxed by a learned potential and then loosely by DFT, which in a few left the potential's cell as it was.", "In our tests the cohesive energies of 22 transition metals missed by 0.4 eV per atom on average, and a compound carries its elements' errors in proportion.", "The states at the Fermi level are averaged over about 0.1 eV.", "A label such as Zr1 counts that element's sites, in the structure's order.", "The formation energy is relative to ω-Zr (lower in r²SCAN than its usual form), fcc Rh and hcp Zn.", "Our list of phases has no other structure of this formula, so none was compared."], "caution": "Some of these results are doubtful; see the notes after them.", "structure": {"cell": {"a": 4.646, "b": 6.274, "c": 13.981}, "sites": [["Zr", "2a", 0, 0, 0], ["Zr", "4i", 0, 0, 0.3437], ["Zr", "4j", 0.5, 0, 0.1694], ["Rh", "4h", 0, 0.2574, 0.5], ["Rh", "8l", 0, 0.2477, 0.1662], ["Zn", "2d", 0.5, 0, 0.5]], "relaxed_in": "r²SCAN", "before_relaxation": {"source": "a calculated one from the Alexandria database", "space_group": "Immm", "cell": {"a": 4.675, "b": 6.321, "c": 14.083}, "sites": [["Zr", "2a", 0, 0, 0], ["Zr", "4i", 0, 0, 0.3424], ["Zr", "4j", 0.5, 0, 0.1693], ["Rh", "4h", 0, 0.2564, 0.5], ["Rh", "8l", 0, 0.2476, 0.1656], ["Zn", "2d", 0.5, 0, 0.5]]}}, "values": {"formation_energy_eV_per_atom": -0.787, "energy_above_hull_meV_per_atom": 76, "cohesive_energy_eV_per_atom": 6.0, "band_gap_eV": 0.0, "states_at_fermi_level_per_eV_per_atom": 0.71, "unenhanced_sommerfeld_coefficient_mJ_per_K2_per_mol_of_atoms": 1.67, "density_g_per_cm3": 9.28, "volume_Å3_per_atom": 16.98, "magnetic_order": "none", "dimensions_of_bonding": 3, "is_polar": false, "nearest_neighbours_Å": {"Zr–Rh": 2.72, "Rh–Zn": 2.81}, "neighbours": {"Zr1": "8 Rh (4 at 2.78 and 4 at 2.80 Å), 2 Zn at 3.14 Å and 4 Zr at 3.32 Å", "Zr2": "8 Rh (2 at 2.72, 4 at 2.81 and 2 at 2.93 Å), 4 Zr (2 at 3.14 and 2 at 3.37 Å) and 2 Zn at 3.19 Å", "Zr3": "8 Rh (2 at 2.79, 4 at 2.80 and 2 at 2.82 Å) and 6 Zr (2 at 3.14, 2 at 3.32 and 2 at 3.37 Å)", "Rh1": "6 Zr (2 at 2.72, 2 at 2.78 and 2 at 2.82 Å), 2 Zn at 2.83 Å and 6 Rh (1 at 3.04, 1 at 3.23 and 4 at 3.29 Å)", "Rh2": "7 Zr at 2.79 to 2.93 Å, 1 Zn at 2.81 Å and 6 Rh at 3.11 to 3.30 Å", "Zn": "8 Rh (4 at 2.81 and 4 at 2.83 Å) and 6 Zr (2 at 3.14 and 4 at 3.19 Å)"}, "lowest_mixture_of_other_formulas": [{"formula": "ZrRh", "space_group": "Pnma", "share_of_atoms": 0.667, "formation_energy_eV_per_atom": -0.871, "structure_is_from": "the Materials Project"}, {"formula": "ZrRh2Zn", "space_group": "Fm-3m", "share_of_atoms": 0.333, "formation_energy_eV_per_atom": -0.848, "structure_is_from": "the Materials Project"}], "energy_above_that_mixture_meV_per_atom": 76}, "notes_on_the_results": {"notes": ["Started from a learned potential's guess instead, DFT relaxes the crystal into another form, which isn't clearly lower.", "No lower state came from starting with parallel or opposed spins."]}, "run_times": {"relaxation_and_ground_state": ["The learned potential PET-MAD, first guess at the structure, which DFT may not use (12 atoms): 12 s on 4 vCPUs (AMD EPYC).", "r²SCAN single point, 17 runs (12 atoms): from 8 s (160 k-points, light settings) to 69 s (160 k-points, spin-polarised, light settings) on 4 vCPUs, summing to 9.9 min.", "r²SCAN single point, 5 runs: from 9 s to 37 s (both of those: 12 atoms, 160 k-points, spin-polarised, light settings) on 16 vCPUs, summing to 91 s.", "r²SCAN relaxation, 3 runs (12 atoms): from 11 s (200 k-points, 5 steps) to 13 s (432 k-points, 5 steps) on 16 vCPUs, summing to 36 s.", "r²SCAN relaxation (12 atoms, 72 k-points, 4 steps): 26 s on 4 vCPUs (Intel Xeon).", "r²SCAN single point with band energies (12 atoms, 240 k-points, bands at 220 k-points): 14 s on 16 vCPUs (Intel Xeon).", "Together these used 80 vCPU-minutes."]}}